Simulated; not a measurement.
{"what": "The least recoil energy that knocks Ru off a surface, as in sputtering and in the ion step of plasma atomic layer etching", "surface": "bare Ru(10-10)", "kick": "It's given to the Ru atom, along the outward normal.", "series": "Other records change the material, its ending, the modifier, its coverage, the kicked atoms or the angle.", "method": "Born–Oppenheimer molecular dynamics in plane-wave PAW DFT, with r²SCAN in VASP, a cutoff of 400 eV and no dipole correction. It has a shifted 2×2 mesh, Gaussian smearing of 0.2 eV, whose free energy it follows, and the PAW file Ru.", "search": "The kicked atoms are given one common velocity, and the rest start still, at 0 K. Velocity Verlet moves them on VASP's forces, with no thermostat and a time step that keeps each move under about 0.1 Å. As bonds stretch, the electrons are solved again from spin-polarised starts, and a lower state is taken. A trial near the threshold then goes back to about where that state became the lower. The energy that it still gains is added to the outward motion of the kicked atoms and their ligands. A trial ends once the leading atom has turned back, or has come clear, with whatever it carries, by 2.5 Å more than the covalent radii's sum and at least 4 Å, or by 0.8 Å less once it's over the whole slab and pulled by under 0.2 eV/Å. One that does neither in 1.6 ps or 700 steps, or that nears the slab's next image, counts as not leaving. One that is clear counts as leaving if it has energy to spare. That is its kinetic energy along the normal, less the binding that remains and the numerical drift of the total energy, of which a hot molecule, or one with atoms that weren't kicked, is charged only its rise's share. The binding comes from the slab and the fragment calculated apart, each neutral and as it stands. Kicks are tried until one that takes it off and one that doesn't lie within 6%. That assumes that a stronger kick never does less, which can fail where the atom runs into others or can take them with it. Where that seemed likely, a weaker kick was tried too.", "limits": "This is one site and one direction, and counts only the first flight. What leaves is taken to be neutral, and the electrons stay in their lowest state that was found. Their total spin is free to change, which a real flight may be too quick for, and would then cost more. There are no vibrations, which would spread the threshold, and no spin–orbit coupling, which would lower it for a heavy open-shell atom. It isn't the ion energy at which sputtering begins, since an ion passes on only part of its energy, and that has to be turned outwards.", "check_against_measurements": "Three thresholds in r²SCAN were checked against electron-beam damage. A threshold's largest part is the energy to free an atom, which was checked by 24 elements' cohesive energies, without zero-point or spin–orbit terms. In r²SCAN those are a mean of 0.36 eV (6%) off, and the differences between elements 0.51 eV (25%), of which 94% have the right sign. The three thresholds meet the marks that were set beforehand, but those differences miss theirs, of 20%, so a comparison between elemental solids is rough. Ru's own cohesive energy is 6.36 eV, 5.7% under the measured one (Kittel, 2005).", "slab": "Ru₆₄, over 92 Å². The slab was cut from the bulk crystal, with 8 atomic layers. The lowest 2 are held at the bulk's places. Its lattice is r²SCAN+rVV10's, from our DFT code. Its free atoms were relaxed in r²SCAN in VASP, to a largest force of 0.03 eV/Å. The relaxation was local, and in this one cell, so it can miss a reconstruction of the real face.", "threshold_in_r²SCAN": {"eV": 7.97, "between_eV": [7.951, 8.388], "found": "where the spare energy vanishes, by interpolation", "the_Ru_leaves_just_above_it_as": "Ru", "ratio_to_the_frozen_removal_energy": 1.04}, "doubts": ["Some of these results are doubtful; see the notes after them."], "the_kicked_atoms": {"about": "In r²SCAN, before the kick. Bonds are judged by distance, up to 1.25 times the covalent radii's sum, but none is counted between a compound's cations, and only one for an H on a non-metal. Bader's charges scatter by about 0.1 e between like atoms.", "kicked_mass_Da": 101.1, "depth_of_the_Ru_under_the_highest_atom_Å": 0.0, "bonds_to_the_rest_Å": {"Ru–Ru": [2.6, 2.6, 2.6, 2.6, 2.61, 2.61, 2.7, 2.7]}, "Bader_charges_e": {"the_kicked_Ru": -0.05, "mean_of_the_atoms_that_hold_it": {"Ru": -0.01}}, "the_slab's_moment_μB": 8.35}, "frozen_removal_energy": {"about": "The energy to take the kicked atoms far away with every atom frozen, theirs and the slab's, as single points on the r²SCAN structure. The slab and the free atoms are each neutral, and each the lowest that a few starting spins led to. The other methods start from r²SCAN's electronic states, and only rVV10 has long-range dispersion. Nothing relaxes, so it's more than a desorption energy.", "eV": {"r²SCAN": 7.68, "r²SCAN+rVV10": 8.08, "PBEsol": 9.28, "RPBE": 7.13}, "the_methods": "agree that it costs energy", "spread_eV": 2.15, "spread_%_of_r²SCAN's": 28.0, "moments_in_r²SCAN_μB": {"free Ru": 4, "the slab that is left": 8.75}, "note": "The slab that is left has 0.0 μB in PBEsol and 0.0 μB in RPBE."}, "trials_in_r²SCAN": [{"kick_eV": 7.951, "outcome": "Ru comes clear, but would fall back", "after_fs": 290, "steps_calculated": 65, "highest_rise_Å": 4.25, "kinetic_energy_along_the_normal_eV": 0.11, "binding_that_remains_eV": 0.17, "spare_eV": -0.02, "gained_by_changes_of_spin_state_eV": 0.16, "drift_of_the_total_energy_%_of_the_kick": -0.6}, {"kick_eV": 8.388, "outcome": "Ru leaves", "after_fs": 204, "steps_calculated": 50, "highest_rise_Å": 4.12, "kinetic_energy_along_the_normal_eV": 0.55, "binding_that_remains_eV": 0.19, "spare_eV": 0.35, "gained_by_changes_of_spin_state_eV": 0.03, "drift_of_the_total_energy_%_of_the_kick": 0.1}, {"kick_eV": 11.06, "outcome": "Ru leaves", "after_fs": 135, "steps_calculated": 49, "highest_rise_Å": 4.34, "kinetic_energy_along_the_normal_eV": 3.17, "binding_that_remains_eV": 0.17, "spare_eV": 3.08, "gained_by_changes_of_spin_state_eV": 0.05, "drift_of_the_total_energy_%_of_the_kick": -0.7}], "the_slowest_flight_that_left": {"about": "In r²SCAN, after the kick of 8.388 eV. The rise, the kinetic energy and the pull are along the normal, for the centre of mass of the kicked atoms with any ligands that hung on them, less any that have broken away. Their moment is that within the PAW spheres, which hold only part of it.", "columns": ["fs", "rise_Å", "kinetic_energy_eV", "the_cell's_potential_energy_eV", "pull_back_eV_per_Å", "moment_μB"], "rows": [[14.47, 0.56, 7.34, 1.04, 2.61, 1.97], [26.91, 1.01, 6.12, 2.22, 2.99, 2.58], [43.72, 1.54, 4.49, 3.68, 2.91, 2.89], [63.71, 2.07, 3.01, 5.07, 2.6, 2.93], [84.07, 2.52, 2.0, 6.14, 1.97, 2.98], [114.57, 3.04, 1.22, 7.02, 1.2, 3.12], [150.46, 3.53, 0.77, 7.4, 0.64, 3.18], [198.46, 4.06, 0.56, 7.47, 0.24, 3.26]], "hardest_pull_eV_per_Å": 3.15, "at_a_rise_of_Å": 1.28, "as_Ru_comes_clear": {"angle_from_the_normal_deg": 2, "kinetic_energy_of_its_sideways_motion_eV": 0.0, "kinetic_energy_of_the_slab_eV": 0.36, "largest_move_of_an_atom_of_the_slab_Å": 0.09}}, "least_energy_of_a_particle_that_could_give_the_kick": {"about": "By the kinematics of one elastic head-on collision, from the r²SCAN threshold. They hold only for one direct hit from behind the atom, as by an electron that has crossed a thin foil, and aren't thresholds for a plasma's ions.", "an_ion_eV": {"He": 54.4, "Ne": 14.4, "Ar": 9.81, "Kr": 8.04, "Xe": 8.11}, "an_electron_keV": 287.0}, "tests_of_the_method": {"The frozen removal energy in r²SCAN on a shifted 3×4 mesh": {"eV": 7.64, "difference_eV": -0.04, "difference_%": -0.5}}, "structure": {"about": "In Å, with atoms counted from 0.", "cell": [[10.788, 0.0, 0.0], [0.0, 8.504, 0.0], [0.0, 0.0, 21.6]], "symbols": ["Ru", "Ru", "Ru", "Ru", "Ru", "Ru", "Ru", "Ru", "Ru", "Ru", "Ru", "Ru", "Ru", "Ru", "Ru", "Ru", "Ru", "Ru", "Ru", "Ru", "Ru", "Ru", "Ru", "Ru", "Ru", "Ru", "Ru", "Ru", "Ru", "Ru", "Ru", "Ru", "Ru", "Ru", "Ru", "Ru", "Ru", "Ru", "Ru", "Ru", "Ru", "Ru", "Ru", "Ru", "Ru", "Ru", "Ru", "Ru", "Ru", "Ru", "Ru", "Ru", "Ru", "Ru", "Ru", "Ru", "Ru", "Ru", "Ru", "Ru", "Ru", "Ru", "Ru", "Ru"], "positions": [[2.697, 1.063, 2.0], [2.697, 5.315, 2.0], [5.394, 1.063, 2.0], [5.394, 5.315, 2.0], [8.091, 1.063, 2.0], [8.091, 5.315, 2.0], [0.0, 1.063, 2.0], [0.0, 5.315, 2.0], [4.045, 3.189, 2.779], [4.045, 7.441, 2.779], [6.742, 3.189, 2.779], [6.742, 7.441, 2.779], [9.44, 3.189, 2.779], [9.44, 7.441, 2.779], [1.348, 3.189, 2.779], [1.348, 7.441, 2.779], [4.046, 1.062, 4.275], [4.046, 5.314, 4.275], [6.743, 1.062, 4.275], [6.742, 5.314, 4.275], [9.44, 1.062, 4.275], [9.439, 5.314, 4.275], [1.348, 1.062, 4.275], [1.348, 5.314, 4.275], [5.394, 3.187, 5.054], [5.394, 7.439, 5.054], [8.091, 3.192, 5.052], [8.091, 7.443, 5.052], [0.0, 3.188, 5.054], [0.0, 7.439, 5.054], [2.697, 3.192, 5.052], [2.697, 7.443, 5.052], [5.394, 1.064, 6.673], [5.394, 5.316, 6.673], [8.091, 1.066, 6.671], [8.091, 5.317, 6.672], [0.0, 1.064, 6.673], [0.0, 5.316, 6.672], [2.697, 1.066, 6.671], [2.697, 5.317, 6.671], [6.743, 3.191, 7.436], [6.743, 7.443, 7.436], [9.439, 3.191, 7.436], [9.439, 7.443, 7.436], [1.349, 3.191, 7.436], [1.349, 7.443, 7.436], [4.045, 3.191, 7.436], [4.045, 7.442, 7.436], [6.742, 1.068, 8.981], [6.742, 5.32, 8.981], [9.44, 1.068, 8.981], [9.44, 5.32, 8.981], [1.348, 1.068, 8.981], [1.348, 5.32, 8.981], [4.046, 1.068, 8.981], [4.046, 5.32, 8.981], [8.091, 3.198, 9.663], [8.091, 7.45, 9.663], [0.0, 3.191, 9.665], [0.0, 7.443, 9.664], [2.697, 3.2, 9.663], [2.697, 7.451, 9.663], [5.394, 3.19, 9.664], [5.394, 7.442, 9.664]], "held_atoms": [0, 1, 2, 3, 4, 5, 6, 7, 8, 9, 10, 11, 12, 13, 14, 15], "kicked_atoms": [56], "direction_of_the_kick": [0, 0, 1], "moves_of_over_0.2_Å_by_the_end_of_the_trial_at_8.388_eV": {"Ru 56": [0.0, 0.03, 4.12]}}, "notes_on_the_results": {"doubts": ["r²SCAN gives this metal's slab magnetic moments, which the real one probably lacks."]}, "run_times": ["r²SCAN relaxation in VASP (64 atoms): 2,060 s on 32 vCPUs (AMD EPYC).", "single point in VASP (r²SCAN), 7 runs (63 to 64 atoms): 462 to 2,762 s each on 32 vCPUs (AMD EPYC, Intel Xeon).", "single points of a free atom or molecule in VASP, in several spin states (r²SCAN) (1 atoms): 631 s on 16 vCPUs (AMD EPYC).", "a leg of a r²SCAN trajectory in VASP, 13 runs (64 atoms): 1,730 to 7,416 s each on 32 vCPUs (AMD EPYC, Intel Xeon).", "single points in VASP (r²SCAN, r²SCAN+rVV10, PBEsol, RPBE), 2 runs (63 to 64 atoms): 1,048 to 1,097 s each on 32 vCPUs (AMD EPYC).", "single points of a free atom or molecule in VASP, in several spin states (r²SCAN, r²SCAN+rVV10, PBEsol, RPBE) (1 atoms): 620 s on 16 vCPUs (AMD EPYC).", "r²SCAN single point in VASP, with Bader's charges by critic2 (64 atoms): 716 s on 32 vCPUs (AMD EPYC)."]}